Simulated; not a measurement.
{"formula": "Ag2HgSiTeSe3", "space_group": "Cm", "property": "Pockels effect", "method": {"name": "r²SCAN perturbation theory for χ⁽²⁾, the Raman tensors and the Born charges, and r²SCAN+rVV10 finite displacements for the vibrations at Γ, in a clamped cell at 0 K and at low optical frequency", "program": "The DFT code, with our own scripts for combining those by Veithen, Gonze and Ghosez's formula", "known_error": "The error of these figures isn't known, since our tests against measurement counted no such run."}, "notes": ["The values leave out spin–orbit coupling.", "The remaining notes are on the crystal's structure and ground state.", "r²SCAN+rVV10 puts Cu's and Ag's filled d levels too high, so such a compound's gap is typically 0.6 to 1.1 eV too narrow, and can close."], "caution": "The crystal's structure or ground state is in some doubt; see the notes after the results.", "structure": {"cell": {"a": 8.509, "b": 8.251, "c": 7.282, "beta": 124.3}, "sites": [["Ag", "4b", 0, 0.2202, 0], ["Hg", "2a", 0.4348, 0, 0.4897], ["Si", "2a", 0.9454, 0, 0.4789], ["Te", "2a", 0.3035, 0, 0.7594], ["Se", "2a", 0.828, 0, 0.6915], ["Se", "4b", 0.3619, 0.2784, 0.2511]], "relaxed_in": "r²SCAN+rVV10", "starting_structure": "a calculated one from the Open Quantum Materials Database"}, "values": {"largest_r_pm_per_V": null, "largest_n3r_pm_per_V": null, "largest_n3r_over_the_permittivity_along_the_field_pm_per_V": null}, "ground_state": {"method": "r²SCAN+rVV10", "program": "dft", "energy_above_hull_meV_per_atom": 51, "magnetic_order": "none"}, "notes_on_the_results": {"notes": ["This run failed a check, so its figures are only in these notes, as calculated, and aren't given as values. In r²SCAN+rVV10 the gap is only 0.30 eV, just under our limit of 0.3 eV, below which a response of third order may be far off. In r²SCAN+rVV10 the least direct gap is only 0.36 eV, under our limit of 0.7 eV, below which a response of third order depends strongly on the gap, and may not be converged. A polar vibration, at 6 cm⁻¹, is too near zero to tell whether the crystal would distort, since for such a vibration a real frequency under 20 cm⁻¹ can't be told from an imaginary one. That vibration's kinetic energy is 45% Hg, 33% Ag and 12% Se.", "The electrons' response keeps r²SCAN's own gap, which is about 0.4 eV on its k-mesh, though a mesh can miss the band edges. The cell is clamped, as above its acoustic resonances, so the part that a piezoelectric strain adds is left out.", "r in pm/V, with its electrons' and its ions' parts in brackets, and x along a, y along b and z normal to both: r₁₁ = −14.9 (−6.86, −8.06), r₁₃ = −10.7 (−4.35, −6.31), r₄₂ = −9.62 (−1.10, −8.52), r₅₁ = −9.22 (−4.71, −4.51), r₅₃ = −6.40 (−4.43, −1.98), r₃₁ = −4.90 (−4.80, −0.10), and the other independent entries are smaller.", "The largest coefficient for any polarisation of the light and direction of the field is 24.9 pm/V, for light polarised at θ = 60° from z and φ = 0° from x, and a field at θ = 55° from z and φ = 0° from x. The clamped permittivity along that field is 16.3.", "Of that coefficient, taken as positive, the electrons give +13.0 pm/V and the ions +11.8. The ions' largest parts come from the vibrations at 24 cm⁻¹ (+9.25 pm/V, with its kinetic energy 47% on Hg, 31% on Ag and 12% on Se) and 42 cm⁻¹ (+1.50 pm/V, with 53% on Hg, 18% on Ag, 14% on Te and 11% on Se).", "The electrons' refractive index n at low frequency is 2.996 for light polarised at θ = 6° from z and φ = 180° from x; 3.118 along b; 3.128 at θ = 84° from z and φ = 0° from x (x lies along a, and z is normal to a and b). A field E changes the refractive index n by −n³rE/2.", "The product n³r reaches 746 pm/V, for about the same light and field as r.", "The ratio of n³r to the clamped permittivity along the field reaches 46.8 pm/V, for light polarised at θ = 63° from z and φ = 0° from x, and a field at θ = 39° from z and φ = 0° from x. There n is 3.110, the clamped permittivity is 15.3, and r is 23.9 pm/V, of which the electrons give +12.4 pm/V and the ions +11.4. The ions' largest parts come from the vibrations at 24 cm⁻¹ (+8.90 pm/V, with its kinetic energy 47% on Hg, 31% on Ag and 12% on Se) and 42 cm⁻¹ (+1.67 pm/V, with 53% on Hg, 18% on Ag, 14% on Te and 11% on Se).", "The remaining notes are on the crystal's structure and ground state.", "The crystal's relaxation moved far from the starting structure."]}, "run_times": {"this_property": ["r²SCAN DFPT Raman tensors and χ⁽²⁾ with their ground state (8 atoms, 4×4×4 k-mesh, 294-point k-mesh for the density and further k-points of its own for the field's response): 20 min on 16 vCPUs (AMD EPYC).", "r²SCAN+rVV10 finite-difference Γ-point phonons with their ground state, 2 runs (8 atoms): 3.6 min (180 k-points) and 15 min (800 k-points) on 16 vCPUs (AMD EPYC).", "r²SCAN DFPT permittivity and Born charges with their ground state (8 atoms, 180 k-points, further k-points of its own for the field's response): 2.0 min on 16 vCPUs (AMD EPYC).", "Together these used 11 vCPU-hours."]}}